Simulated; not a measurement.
{"material": "amorphous SiO₂/largely crystalline HfO₂ with an oxide layer of 75% B and 25% Tm", "family": "dipole layers between amorphous silica and largely crystalline hafnia", "design": {"dopant": "Tm", "codopant": "B", "share": 75}, "added_cations_1e14_per_cm2": {"B": 5.44, "Tm": 1.81}, "method": "Learned potentials made this structure. NEP89 quenched the two films, and PET-MAD relaxed them, and then, with every mass set to 25 u, melted the middle of the stack at 5000 K, held it at 3200 K for 4.5 ps, cooled it to 1400 K in 9 ps and then to 100 K, and relaxed it. r²SCAN in our DFT code at 500 eV (PAW, Γ point, dipole correction) then relaxed it for up to 12 steps, towards 0.12 eV/Å. Atoms tagged 0 stayed where the potentials put them, and those tagged 2 moved as one body. The undoped stacks' and crystalline oxides' values were calculated beforehand in our DFT code, with the same PAW files. A threshold shift is the vacuum step of a blank, which is the same stack with a layer of HfO₂, less this stack's. The learned potential is poor for open 4f shells, so it melted Lu in place of Tm, and only the DFT relaxation tells the two apart. There Tm is trivalent, with its 4f electrons held in the core, so their levels are left out of the gap.", "check_against_measurements": "This method missed its check: for six elements, differences between mean shifts were 0.32 V off, where 0.25 was allowed and predicting no change gives 0.44. That supports a large change's direction, and not its size. The other quantities are unchecked. No measured shift was compared for B. No measured shift was compared for Tm.", "limits": "There is no silicon channel, gate metal or fixed charge, and the layer was put at the interface by hand. The potentials have no explicit long-range electrostatics. PET-MAD's energies favour large dipoles more than r²SCAN's do, so it probably exaggerates differences between layers. The slab's free faces can set its gap. The melt's height is fixed by an assumed volume for each oxide, which the added thickness mostly repeats.", "note": "This is one small glass. Its step scatters from glass to glass by 0.6 to 1.2 V, depending on the layer, so only the mean of many is a prediction. A state's shares are as our DFT code divides it among the atoms, and another division would give other shares.", "caution": "Some of these results are doubtful; see the notes after them.", "zero_of_the_shifts": "The blank only adds HfO₂ to HfO₂, which should shift nothing, yet its vacuum step lies 0.26 ± 0.05 V from that of the stack with no layer, for an unknown cause. So the zero of these shifts is unsure by about that much, and those from the blank were mostly more negative than the measured ones. This layer's mean shift is negative from the blank and positive from the stack with no layer, so the calculation doesn't show which way it moves a threshold.", "threshold_shift_of_all_cells_V": {"mean": -0.228, "standard_error": 0.086, "cells": 127, "mean_from_the_stack_with_no_layer": 0.036}, "r2SCAN": {"vacuum_step_hafnia_less_silica_eV": -2.374, "slab_gap_eV": 3.957, "highest_filled_state_shares": {"Si": 0.03, "O": 0.95, "Hf": 0.0, "B": 0.0, "Tm": 0.01}, "lowest_empty_state_shares": {"Si": 0.0, "O": 0.39, "Hf": 0.61, "B": 0.0, "Tm": 0.0}, "threshold_shift_V": 0.894, "largest_force_left_eV_per_angstrom": 0.136, "dopants": {"B": {"effective_coordination_number": 3.1, "oxygen_bond_angstrom": 1.382, "share_of_its_oxygens_on_Si": 0.35, "share_of_its_oxygens_on_Hf": 0.47}, "Tm": {"effective_coordination_number": 4.54, "oxygen_bond_angstrom": 2.167, "share_of_its_oxygens_on_Si": 0.5, "share_of_its_oxygens_on_Hf": 0.6}}, "Si_O_Si_bridges": 43, "oxygens_on_one_Si": 10, "O_O_bonds": 0}, "structure_from_the_learned_potentials": {"cell_angstrom": [10.5, 10.5, 29.0], "elements": "Si O Si O O O O O O Si O O Si O O O Si O O O Si O O O Si O O O O O Si O Si Si Si Si Si Si O O O O O Si Si O O O Si O O Si O Si Si O O Si O Si O O O O Si O O O O O Si O O Hf O O O O O O O O Hf Hf O Hf O O Hf O O O O O O O O O Hf Hf Hf Hf Hf Hf Hf O Hf O O O O O Hf Hf Hf Hf O O O Hf O O O Hf O O O Hf O O O O O Hf Hf O O O O Hf O Hf O O B O Tm O B B O O O Tm O O B B O O O B O O", "tags": "00101001100001000111111100000101000011100011011011010110011001000110111021122122111211212121211222121211122111121121221122221122221212211212122111111111111111111111", "positions_angstrom": [[4.132, 8.754, 6.036], [2.688, 8.373, 5.334], [8.031, 9.89, 12.836], [7.721, 10.191, 6.397], [5.245, 7.11, 12.407], [3.812, 10.216, 6.644], [1.936, 1.716, 6.154], [4.301, 2.321, 10.384], [2.592, 2.806, 17.766], [5.612, 3.394, 6.748], [0.353, 2.418, 8.244], [10.269, 0.332, 6.75], [8.254, 7.881, 8.571], [9.292, 2.702, 10.446], [8.756, 3.938, 8.006], [3.432, 5.638, 8.454], [9.342, 2.672, 8.837], [1.734, 2.436, 10.678], [1.968, 8.963, 12.351], [6.767, 2.837, 10.703], [2.988, 9.2, 11.149], [5.015, 4.817, 10.832], [0.865, 4.404, 12.114], [2.881, 5.967, 12.11], [0.407, 1.832, 6.706], [3.043, 1.366, 8.424], [9.001, 9.326, 8.554], [4.945, 4.82, 6.324], [0.233, 7.231, 5.655], [8.702, 8.664, 12.024], [9.237, 6.753, 6.094], [3.157, 7.993, 10.044], [8.638, 3.799, 6.379], [2.546, 6.866, 9.079], [3.883, 5.871, 6.899], [1.753, 7.31, 6.181], [1.333, 5.837, 11.52], [8.083, 2.412, 11.522], [4.499, 9.49, 11.683], [9.83, 2.774, 5.878], [2.514, 5.866, 6.004], [5.71, 3.415, 8.352], [4.823, 2.337, 14.581], [3.208, 2.46, 14.614], [7.04, 8.724, 6.178], [6.547, 9.372, 13.242], [2.603, 1.099, 15.307], [8.46, 1.379, 8.36], [5.427, 3.413, 10.02], [2.603, 0.074, 10.438], [4.424, 7.41, 6.924], [8.969, 7.144, 11.537], [5.634, 8.903, 5.374], [4.503, 5.671, 12.159], [1.386, 2.85, 12.206], [9.16, 6.843, 7.717], [8.917, 5.226, 5.666], [2.923, 1.572, 9.999], [8.294, 7.218, 10.036], [3.354, 1.25, 6.855], [6.888, 8.104, 7.699], [1.466, 5.99, 9.917], [7.098, 3.296, 6.082], [4.581, 2.198, 6.344], [8.854, 0.055, 7.51], [2.779, 2.662, 13.06], [8.957, 9.951, 14.159], [1.863, 7.658, 7.801], [8.198, 5.867, 12.216], [3.168, 7.293, 17.818], [5.131, 8.67, 12.908], [8.114, 7.74, 5.431], [9.168, 1.525, 23.612], [4.016, 7.912, 16.01], [0.251, 0.286, 15.371], [6.359, 1.523, 23.662], [9.169, 5.028, 23.609], [8.111, 6.82, 17.931], [1.429, 3.274, 21.85], [3.924, 8.524, 23.613], [5.691, 6.439, 18.574], [0.085, 4.827, 19.104], [1.486, 8.541, 18.096], [10.463, 10.272, 23.238], [5.529, 8.838, 16.818], [3.786, 3.124, 19.374], [3.919, 1.53, 23.608], [1.632, 4.979, 17.171], [7.796, 1.525, 22.139], [5.216, 8.727, 19.61], [3.96, 6.773, 21.653], [2.667, 8.496, 19.989], [9.175, 8.526, 23.612], [7.704, 10.27, 18.159], [8.992, 5.007, 14.335], [3.916, 5.028, 23.613], [6.358, 5.023, 23.663], [3.954, 3.281, 21.653], [7.029, 4.989, 18.185], [5.213, 6.774, 23.239], [6.708, 8.382, 18.308], [2.548, 5.026, 22.137], [6.849, 1.666, 18.209], [9.408, 6.876, 19.524], [4.011, 6.874, 19.548], [6.679, 3.275, 21.849], [10.466, 6.774, 23.234], [8.096, 1.577, 20.001], [0.284, 2.081, 13.072], [8.044, 5.064, 19.944], [2.791, 1.511, 20.116], [9.205, 3.273, 21.655], [9.477, 3.15, 19.545], [1.206, 1.088, 17.071], [7.796, 5.025, 22.138], [3.856, 10.294, 19.573], [9.208, 10.273, 21.655], [1.109, 5.025, 23.66], [2.751, 3.737, 15.509], [9.385, 10.262, 19.396], [1.109, 1.524, 23.666], [6.365, 8.526, 23.664], [6.682, 10.274, 21.847], [5.208, 3.275, 23.236], [8.282, 3.465, 12.767], [8.05, 8.458, 19.989], [6.684, 6.776, 21.852], [5.216, 10.273, 23.237], [1.432, 10.275, 21.85], [3.959, 10.271, 21.656], [6.19, 1.991, 16.438], [9.209, 6.776, 21.652], [5.144, 1.236, 19.122], [2.551, 8.526, 22.139], [2.545, 1.525, 22.139], [5.897, 4.199, 15.642], [3.141, 5.017, 19.903], [1.435, 6.776, 21.845], [5.659, 3.655, 18.734], [10.459, 3.273, 23.239], [0.024, 1.578, 18.997], [7.8, 8.525, 22.14], [1.116, 8.523, 23.662], [4.801, 6.245, 15.401], [0.766, 5.447, 18.042], [8.025, 0.86, 12.067], [1.889, 9.789, 14.258], [0.653, 2.934, 16.398], [5.175, 5.102, 14.808], [8.493, 4.859, 13.11], [0.036, 8.553, 19.721], [2.622, 10.314, 17.997], [8.718, 1.499, 15.382], [9.811, 3.085, 14.652], [4.943, 4.812, 13.495], [0.06, 6.838, 11.801], [9.419, 0.419, 15.012], [1.931, 3.663, 16.693], [2.041, 8.585, 15.99], [0.391, 6.776, 18.001], [4.112, 8.843, 14.195], [5.657, 2.814, 15.531], [8.229, 3.293, 17.961], [0.04, 9.963, 17.72]]}, "structure_after_r2SCAN": {"cell_angstrom": [10.5, 10.5, 29.0], "elements": "Si O Si O O O O O O Si O O Si O O O Si O O O Si O O O Si O O O O O Si O Si Si Si Si Si Si O O O O O Si Si O O O Si O O Si O Si Si O O Si O Si O O O O Si O O O O O Si O O Hf O O O O O O O O Hf Hf O Hf O O Hf O O O O O O O O O Hf Hf Hf Hf Hf Hf Hf O Hf O O O O O Hf Hf Hf Hf O O O Hf O O O Hf O O O Hf O O O O O Hf Hf O O O O Hf O Hf O O B O Tm O B B O O O Tm O O B B O O O B O O", "tags": "00101001100001000111111100000101000011100011011011010110011001000110111021122122111211212121211222121211122111121121221122221122221212211212122111111111111111111111", "positions_angstrom": [[4.132, 8.754, 6.036], [2.688, 8.373, 5.334], [8.142, 9.958, 12.804], [7.721, 10.191, 6.397], [5.362, 7.166, 12.128], [3.812, 10.216, 6.644], [1.936, 1.716, 6.154], [4.276, 2.374, 10.374], [3.011, 2.741, 17.435], [5.612, 3.394, 6.748], [0.353, 2.418, 8.244], [10.269, 0.332, 6.75], [8.254, 7.881, 8.571], [9.287, 2.777, 10.443], [8.756, 3.938, 8.006], [3.432, 5.638, 8.454], [9.342, 2.672, 8.837], [1.673, 2.533, 10.569], [2.114, 8.805, 12.172], [6.747, 2.856, 10.747], [3.076, 9.236, 10.979], [5.052, 4.888, 10.645], [0.962, 4.471, 12.152], [2.976, 6.036, 12.04], [0.407, 1.832, 6.706], [3.043, 1.366, 8.424], [9.001, 9.326, 8.554], [4.945, 4.82, 6.324], [0.233, 7.231, 5.655], [8.914, 8.75, 12.055], [9.237, 6.753, 6.094], [3.268, 8.042, 9.892], [8.638, 3.799, 6.379], [2.546, 6.866, 9.079], [3.883, 5.871, 6.899], [1.753, 7.31, 6.181], [1.401, 5.9, 11.541], [8.1, 2.487, 11.528], [4.606, 9.575, 11.445], [9.83, 2.774, 5.878], [2.514, 5.866, 6.004], [5.71, 3.415, 8.352], [5.07, 2.298, 14.105], [3.465, 2.393, 14.291], [7.04, 8.724, 6.178], [6.656, 9.387, 13.033], [2.908, 1.041, 15.04], [8.46, 1.379, 8.36], [5.437, 3.422, 9.984], [2.55, 0.169, 10.505], [4.424, 7.41, 6.924], [9.049, 7.2, 11.567], [5.634, 8.903, 5.374], [4.588, 5.737, 11.962], [1.378, 2.894, 12.121], [9.16, 6.843, 7.717], [8.917, 5.226, 5.666], [2.894, 1.644, 9.978], [8.333, 7.269, 10.081], [3.354, 1.25, 6.855], [6.888, 8.104, 7.699], [1.464, 6.042, 9.938], [7.098, 3.296, 6.082], [4.581, 2.198, 6.344], [8.854, 0.055, 7.51], [2.816, 2.558, 12.832], [8.855, 10.066, 14.25], [1.863, 7.658, 7.801], [8.291, 5.95, 12.33], [3.568, 7.2, 17.468], [5.263, 8.715, 12.624], [8.114, 7.74, 5.431], [9.662, 1.441, 23.2], [4.363, 7.918, 15.714], [0.473, 0.246, 15.092], [6.853, 1.438, 23.25], [9.663, 4.943, 23.197], [8.554, 6.756, 17.526], [1.923, 3.19, 21.438], [4.419, 8.439, 23.201], [6.13, 6.356, 18.146], [0.541, 4.772, 18.776], [1.92, 8.484, 17.808], [10.958, 10.188, 22.826], [5.855, 8.862, 16.536], [4.309, 3.048, 18.956], [4.414, 1.446, 23.196], [2.086, 4.931, 16.854], [8.291, 1.44, 21.727], [5.706, 8.6, 19.279], [4.454, 6.689, 21.241], [3.154, 8.431, 19.607], [9.669, 8.442, 23.2], [8.171, 10.104, 17.762], [9.061, 4.969, 14.429], [4.41, 4.943, 23.201], [6.852, 4.939, 23.251], [4.448, 3.197, 21.241], [7.466, 4.924, 17.73], [5.708, 6.69, 22.826], [7.139, 8.293, 17.914], [3.042, 4.941, 21.725], [7.45, 1.533, 17.531], [9.834, 6.79, 19.121], [4.484, 6.795, 19.151], [7.174, 3.19, 21.437], [10.96, 6.69, 22.822], [8.546, 1.508, 19.536], [0.265, 2.169, 13.008], [8.487, 4.978, 19.525], [3.368, 1.423, 19.713], [9.7, 3.189, 21.243], [9.898, 3.09, 19.129], [1.62, 1.048, 16.806], [8.29, 4.94, 21.726], [4.424, 10.239, 19.127], [9.702, 10.188, 21.242], [1.604, 4.941, 23.248], [3.148, 3.68, 15.211], [9.807, 10.176, 19.033], [1.603, 1.439, 23.254], [6.86, 8.442, 23.252], [7.177, 10.189, 21.434], [5.703, 3.19, 22.824], [8.301, 3.523, 12.796], [8.492, 8.369, 19.601], [7.178, 6.691, 21.44], [5.71, 10.188, 22.825], [1.927, 10.19, 21.438], [4.453, 10.187, 21.243], [6.483, 1.934, 15.919], [9.703, 6.692, 21.24], [5.716, 1.093, 18.53], [3.046, 8.441, 21.726], [3.039, 1.441, 21.727], [6.131, 4.148, 15.268], [3.642, 4.922, 19.51], [1.929, 6.692, 21.432], [6.149, 3.577, 18.295], [10.954, 3.189, 22.827], [0.501, 1.526, 18.678], [8.295, 8.44, 21.728], [1.61, 8.439, 23.249], [5.232, 6.294, 15.111], [1.219, 5.397, 17.722], [8.119, 0.935, 12.077], [2.124, 9.726, 14.021], [1.038, 2.907, 16.127], [5.431, 5.11, 14.514], [8.563, 4.897, 13.184], [0.467, 8.471, 19.39], [3.071, 10.251, 17.645], [9.047, 1.319, 15.86], [9.878, 3.021, 14.712], [5.065, 4.839, 13.239], [0.127, 6.873, 11.852], [9.608, 0.315, 15.101], [2.341, 3.613, 16.388], [2.353, 8.523, 15.724], [0.827, 6.717, 17.652], [4.282, 8.868, 13.926], [5.898, 2.776, 15.071], [8.722, 3.289, 17.477], [0.485, 9.908, 17.41]]}, "notes_on_the_results": {"known_limit": "Where our DFT code holds a lanthanide's 4f shell in the core, it uses pslibrary's PAW files with an added f projector. That projector was set by agreement with VASP, so a repeat in VASP isn't wholly independent. "}, "run_times": ["melt and quench of 2 cells with the learned potential PET-MAD, 64 runs (164 atoms): 2,099 to 4,952 s each on 4 vCPUs (AMD EPYC, Intel Xeon).", "r²SCAN relaxation in our DFT code, 128 runs (164 atoms): 104 to 811 s each on 16 vCPUs (AMD EPYC, Intel Xeon).", "HSE06 single point in our DFT code, 4 runs (164 atoms): 453 to 1,046 s each on 16 vCPUs (AMD EPYC, Intel Xeon)."]}